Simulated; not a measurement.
{"formula": "Mg4Rh2SnGe", "space_group": "P-6m2", "property": "orbital make-up of the electronic states", "method": {"name": "r²SCAN, with Löwdin's projections of the states", "program": "our DFT code", "known_error": "In our tests on 61 crystals, our DFT code and VASP agreed within 0.05 eV on a centre and 1 point on a share nine times in ten, but another choice of orbitals often changes a share by 10 to 60% of itself, and typically moves a centre by 0.1 eV, or by 0.3 for an early metal's d and 0.7 for a metal's p."}, "notes": ["Our DFT code projects the states on free atoms' orbitals, made orthogonal by Löwdin's method, and our own script averages over energy, so counts and shares are approximate.", "A shell's centre is the mean energy of the middle 80% of its filled states, over all its element's atoms, and its marks are the means around their 10% and 90% points. Its count includes its share of the bonds, so a formally empty shell has one too.", "Energies are from the Fermi level, and states are counted down to −12 eV, or −17 for Sn 5s, Sn 5p, Ge 4s and Ge 4p. A shell may have gaps between its marks, so its centre is a mean and needn't be a level. Weight in a distant band can pull a mark far out, and the centre too.", "Densities of states are of both spins, and are converged to about 5%, except beside narrow peaks and in dips. Those at the Fermi level are averaged over about 0.1 eV, so beside a steep edge they take in its tail.", "The rest of the states lies in shells that aren't named, such as most elements' outer s, or in no orbital, as between the atoms. Most metals' empty p shells aren't projected on, so their neighbours' counts and shares take in part of that weight.", "These states are calculated without spin–orbit coupling, which would split Sn 5p."], "structure": {"cell": {"a": 4.41, "c": 8.693}, "sites": [["Mg", "2g", 0, 0, 0.3336], ["Mg", "2h", "1/3", "2/3", 0.1739], ["Rh", "1a", 0, 0, 0], ["Rh", "1d", "1/3", "2/3", 0.5], ["Sn", "1e", "2/3", "1/3", 0], ["Ge", "1f", "2/3", "1/3", 0.5]], "relaxed_in": "r²SCAN", "starting_structure": "a calculated one from the Open Quantum Materials Database"}, "values": {"filled_shells": {"Rh 4d": {"electrons_per_atom": 8.7, "centre_eV": -2.45, "lower_mark_eV": -4.1, "upper_mark_eV": -1.1}, "Sn 5s": {"electrons_per_atom": 1.5, "centre_eV": -7.99, "lower_mark_eV": -9.3, "upper_mark_eV": -3.3}, "Sn 5p": {"electrons_per_atom": 3.4, "centre_eV": -3.11, "lower_mark_eV": -5.2, "upper_mark_eV": -0.5}, "Ge 4s": {"electrons_per_atom": 1.6, "centre_eV": -8.8, "lower_mark_eV": -9.8, "upper_mark_eV": -4.2}, "Ge 4p": {"electrons_per_atom": 3.5, "centre_eV": -3.03, "lower_mark_eV": -5.1, "upper_mark_eV": -0.5}}, "states_at_the_fermi_level_per_eV_per_atom": 0.29, "mean_states_per_eV_per_atom_in_ranges_from_the_fermi_level": {"−1.5 to 0 eV": 0.54, "−0.3 to 0 eV": 0.45, "0 to 0.3 eV": 0.23, "0 to 1.5 eV": 0.22}, "shares_at_the_fermi_level_percent": {"Rh 4d": 30, "Sn 5p": 19, "Ge 4p": 19, "Ge 4s": 2, "Sn 5s": 2, "the rest": 30}, "states_at_the_fermi_level_per_eV_per_atom_of_its_element": {"Rh 4d": 0.34, "Sn 5s": 0.036, "Sn 5p": 0.44, "Ge 4s": 0.037, "Ge 4p": 0.44}}, "ground_state": {"method": "r²SCAN", "program": "our DFT code", "energy_above_hull_meV_per_atom": 28, "magnetic_order": "none"}, "notes_on_the_results": {"notes": ["Within 1.5 eV of the Fermi level the density of states, per eV and atom and averaged over about 0.1 eV, is highest (0.64) at −1.25 eV. Within 1.5 eV of the Fermi level it is lowest (0.17) at +0.35 eV."]}, "run_times": {"this_property": ["Our DFT code, r²SCAN single point with density of states (8 atoms, 324 k-points, 2,312-point k-mesh for the density of states): 52 s on 4 vCPUs (AMD EPYC)."]}}